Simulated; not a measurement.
{"formula": "BaPd(SeO3)2", "space_group": "C2/c", "property": "Seebeck coefficient against doping and temperature", "of": {"carriers": "holes"}, "method": {"name": "Boltzmann equation at a constant relaxation time, on r²SCAN's bands with spin–orbit coupling", "program": "The DFT code and BoltzTraP2 26.3.1", "known_error": "In our only tests with gaps over 1 eV in r²SCAN, on three oxides and TiCoSb, whose gaps reach 2.2 eV, it fell short of all 14 measured coefficients, typically by a third. Our checks add no k-points between the lines that a note describes, so a value can occasionally be off by several times what they show, above all where many bands cross near an edge, as in a supercell."}, "notes": ["Each mass is that of one parabolic band with as many holes and the same conductivity or Seebeck coefficient.", "The values without an axis are for grains of all orientations side by side. In so low a symmetry the axes are the conductivity's principal ones, which are found anew at each doping and temperature.", "While one sign of carrier conducts, the coefficient depends on how the relaxation time changes with energy, and not on its length. The second set of values has scattering in proportion to the density of states, which in doped crystals missed measurements by more, nearly always falling short, and sometimes had the wrong sign.", "The highest power factor is sought among the dopings of 10¹⁷ to 10²¹ per cm³ that give the coefficient the carriers' own sign, and leave the Fermi level within 0.5 eV of the gap.", "Doping only moves the Fermi level in the static crystal's bands, which is crude at 10²¹ per cm³. Phonon drag and polarons are left out, and whether the crystal can be so doped or so heated isn't calculated.", "The remaining notes are on the crystal's structure and ground state.", "In our tests on compounds of Rh, Ir, Pd, Pt or Au with oxygen or a halogen, the gap in r²SCAN was typically 30 to 50% narrower than HSE06's, which may itself be too wide."], "structure": {"cell": {"a": 8.332, "b": 5.212, "c": 15.933, "beta": 91.34}, "sites": [["Ba", "4e", 0, 0.034, 0.25], ["Pd", "4a", 0, 0, 0], ["Se", "8f", 0.1371, 0.4904, 0.0913], ["O", "8f", 0.0424, 0.217, 0.6023], ["O", "8f", 0.032, 0.2948, 0.4191], ["O", "8f", 0.1874, 0.4412, 0.1925]], "relaxed_in": "r²SCAN", "starting_structure": "a calculated one from the Materials Project"}, "values": {"net_doping_per_cm3": [1e+18, 1e+19, 1e+20, 1e+21], "seebeck_coefficient_microvolt_per_K": {"300 K": [592, 394, 205, 65], "600 K": [682, 484, 288, 110], "900 K": [728, 530, 332, 142]}, "seebeck_coefficient_with_scattering_by_density_of_states_microvolt_per_K": {"300 K": [537, 340, 151, 29], "600 K": [624, 426, 231, 62], "900 K": [676, 478, 281, 94]}, "seebeck_coefficient_by_axis_microvolt_per_K": {"best conducting": {"300 K": [591, 394, 206, 76], "600 K": [692, 494, 299, 123], "900 K": [740, 541, 344, 153]}, "second": {"300 K": [603, 406, 217, 73], "600 K": [693, 495, 298, 115], "900 K": [735, 537, 340, 147]}, "third": {"300 K": [578, 380, 186, null], "600 K": [null, null, null, null], "900 K": [null, null, null, null]}}, "conductivity_over_relaxation_time_1e18_per_ohm_m_s": {"300 K": [0.012, 0.12, 1.1, 8.4], "600 K": [0.0092, 0.092, 0.9, 7.1], "900 K": [0.0069, 0.069, 0.68, 5.5]}, "conductivity_over_relaxation_time_by_axis_1e18_per_ohm_m_s": {"best conducting": {"300 K": [0.018, 0.18, 1.7, 14], "600 K": [0.014, 0.14, 1.4, 12], "900 K": [0.011, 0.11, 1.1, 9.6]}, "second": {"300 K": [0.0097, 0.097, 0.96, 8.3], "600 K": [0.0083, 0.083, 0.82, 6.9], "900 K": [0.0065, 0.065, 0.64, 5.4]}, "third": {"300 K": [0.0082, 0.081, 0.75, null], "600 K": [null, null, null, null], "900 K": [null, null, null, null]}}, "undoped_seebeck_coefficient_microvolt_per_K": {"900 K": null}, "undoped_seebeck_coefficient_with_scattering_by_density_of_states_microvolt_per_K": {"900 K": 300}, "undoped_seebeck_coefficient_by_axis_microvolt_per_K": {"best conducting": {"900 K": -686}, "second": {"900 K": 1164}, "third": {"900 K": null}}, "undoped_conductivity_over_relaxation_time_1e18_per_ohm_m_s": {"900 K": 6.3e-05}, "undoped_conductivity_over_relaxation_time_by_axis_1e18_per_ohm_m_s": {"best conducting": {"900 K": 0.00012}, "second": {"900 K": 5.1e-05}, "third": {"900 K": null}}, "undoped_carriers_of_each_sign_per_cm3": {"900 K": 4400000000000000.0}, "fermi_level_below_the_valence_band_top_eV": {"300 K": [-0.12, -0.05, 0.01, 0.13], "600 K": [-0.29, -0.17, -0.05, 0.11], "900 K": [-0.5, -0.32, -0.14, 0.07]}, "conductivity_mass_in_electron_masses": {"300 K": [2.4, 2.4, 2.5, 3.3], "600 K": [3.1, 3.1, 3.1, 4.0], "900 K": [4.1, 4.1, 4.2, 5.1]}, "seebeck_mass_in_electron_masses": {"300 K": [2.1, 2.1, 2.2, 2.2], "600 K": [2.2, 2.2, 2.2, 2.0], "900 K": [2.1, 2.1, 2.0, 1.9]}, "highest_power_factor_over_relaxation_time_1e10_W_per_m_K2_s": {"300 K": 5.2, "600 K": 10, "900 K": 12}, "doping_at_that_power_factor_per_cm3": {"300 K": 2e+20, "600 K": 4e+20, "900 K": 6e+20}, "seebeck_coefficient_at_that_power_factor_microvolt_per_K": {"300 K": 147, "600 K": 172, "900 K": 185}, "gap_of_these_bands_eV": 1.93}, "ground_state": {"method": "r²SCAN", "program": "dft", "energy_above_hull_meV_per_atom": 0, "magnetic_order": "none"}, "notes_on_the_results": {"notes": ["The bands have a gap of 1.93 eV, against a gap of 1.94 eV without spin–orbit coupling.", "The sums count the calculated bands' states within 1.2 eV of the band edges, with BoltzTraP2's limit on the Fermi function's argument (fd._FD_XMAX) set to 60. For the second set, our script finds the mean squared velocity at each energy in bins of 0.005 meV, on up to eight randomly shifted k-meshes.", "BoltzTraP2 interpolated the bands from 723 k-points that symmetry leaves distinct, and misses further points near the edges by about 1 meV. The crystal's lattice planes lie up to 15.9 Å apart, so each k-point near a band edge was put on a line of 16 across the zone, at right angles to those planes. As a check, the sums were repeated with lines of half as many, and with a Fourier series that is smoother from one line to the next, each time with other random shifts. That changes the given tables of Seebeck coefficients and conductivities by 4% or less, with a coefficient's size taken as at least 86 μV/K and at most 500. Any that it changes by over 5%, or doesn't give, is null, as is an axis's coefficient wherever its conductivity is. So is any mass or power factor that rests on one, or itself changes by over 10%, or whose best doping isn't settled.", "The undoped values hang on the gap, and the coefficient above all on the assumption that electrons and holes have the same relaxation time. At 900 K they hold only for a perfect crystal, since a real one's defects can outnumber so few carriers. At 300 and 600 K so few carriers cross the gap that they aren't given."]}, "run_times": {"this_property": ["r²SCAN+SOC single point with band energies, 2 runs (20 atoms, 24 k-points): 28 s (bands at 39 k-points) and 71 s (bands at 155 k-points) on 16 vCPUs (AMD EPYC).", "r²SCAN+SOC single point with band energies, 3 runs (20 atoms, 24 k-points): from 78 s (bands at 192 k-points) to 84 s (bands at 191 k-points) on 16 vCPUs (Intel Xeon), summing to 4.1 min.", "BoltzTraP2, band interpolation and Boltzmann transport, 3 runs (20 atoms, 10 bands): from 12 s (367 irreducible k-points) to 34 s (723 irreducible k-points) on 4 vCPUs (AMD EPYC), summing to 74 s.", "Together these used 97 vCPU-minutes."]}}